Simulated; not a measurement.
{"material": "amorphous Nb₀.₉Ga₀.₁O₂.₄ on GaN", "family": "amorphous insulators on GaN and silicon carbide", "design": {"channel": "GaN", "host": "Nb", "guest": "Ga", "share": 0.1, "nitrogen": 0}, "what": "one periodic stack of amorphous Nb₀.₉Ga₀.₁O₂.₄ and GaN(0001), with two interfaces", "formula": "Ga123Nb27H18N120O81", "method": "Quenched from the melt with the learned potential PET-MAD, and partly relaxed in r²SCAN with the channel's inner planes held. The barriers use this stack's line-up, HSE06 edges for the channel, and dielectric-dependent PBE0 edges for the vibrating glass. The channel is two mirrored halves, whose backs are capped with hydrogen and face each other across a gap.", "check_against_measurements": {"summary": "Barriers for holes were compared with 18 photoemission values from three groups, mostly of simple oxides on GaN. A change of insulator within one group's values was 0.63 eV off, against 1.03 eV for predicting no change, but among the metal oxides alone it was hardly better than predicting no change. Barriers for electrons failed the same check (1.6 eV off, no better than no change), and oxynitrides, the interface's own dipole and the other properties are unchecked.", "properties": {"barrier for holes": {"bar": "missed, with an error in a change of 0.63 eV, where 0.5 was allowed and predicting no change gives 1.03", "least_change_taken_as_resolved": "0.65 eV"}}, "failed": {"barrier for electrons": "an error in a change of 1.63 eV, against a bar of 0.50 and 1.60 for predicting no change"}}, "known_limit": "Against 12 measured cases on GaN and SiC, ten of this method's conduction edges were within about 0.8 eV, as often high as low. MgO's was about 3 eV too low, and that of an oxide of Al and Ti 1.5 eV too high. So a change in the barrier for electrons between insulators was no better than predicting none.", "caveats": ["By our own rule, a cell is partly crystallised if its cations' strongest Bragg peak is over half a perfect crystal's. Glassy ones have 0.15 to 0.4 of it, and some lie between.", "The hybrid's gaps of these glasses can miss those of real films by about 2 eV either way. Silica's is 9.9 eV against a measured 8.9 (Afanas'ev and Stesmans, 2000), and MgO's barriers on GaN are 2.3 eV for holes and 0.1 for electrons, against a measured 1.2 and 2.8 (Supardan and colleagues, 2019)."], "quench_ps": 13.8, "partly_crystallised": false, "strongest_bragg_peak_of_the_cations": 0.272, "barriers_ev": {"electrons": 1.115, "holes": 1.14}, "r2scan_gap_at_one_k_point_ev": 2.331, "largest_force_left_ev_angstrom": 0.092, "structure_from_learned_potential": {"lattice_angstrom": [[9.567, 5.524, 0.0], [-9.567, 5.524, 0.0], [0.0, 0.0, 54.277]], "sites_fractional": [["Ga", 0.993, 0.4939, 0.517], ["Ga", 0.1647, 0.8349, 0.519], ["Ga", 0.0029, 0.0025, 0.5157], ["Ga", 0.165, 0.3348, 0.5166], ["Ga", 0.3405, 0.6678, 0.518], ["Ga", 0.3334, 0.1619, 0.5147], ["Ga", 0.4947, 0.4949, 0.5163], ["Ga", 0.6727, 0.8349, 0.5155], ["Ga", 0.5018, 0.9988, 0.5164], ["Ga", 0.6627, 0.3301, 0.5161], ["Ga", 0.8298, 0.6613, 0.5168], ["Ga", 0.8351, 0.1632, 0.5171], ["N", 0.1668, 0.6655, 0.5083], ["N", 0.3328, 0.9934, 0.5048], ["N", 0.1699, 0.1704, 0.5046], ["N", 0.3317, 0.5003, 0.505], ["N", 0.5032, 0.8335, 0.5045], ["N", 0.4981, 0.3312, 0.5039], ["N", 0.6633, 0.6623, 0.5056], ["N", 0.8368, 0.0006, 0.5039], ["N", 0.6685, 0.1655, 0.5056], ["N", 0.8304, 0.4966, 0.5043], ["N", 0.9973, 0.83, 0.5056], ["N", 0.9977, 0.3316, 0.5045], ["Ga", 0.167, 0.6667, 0.4703], ["Ga", 0.3332, 0.9984, 0.4689], ["Ga", 0.167, 0.1677, 0.4688], ["Ga", 0.333, 0.5002, 0.4691], ["Ga", 0.5002, 0.8332, 0.4689], ["Ga", 0.5001, 0.3334, 0.4685], ["Ga", 0.6663, 0.6659, 0.4692], ["Ga", 0.8339, 0.0006, 0.4685], ["Ga", 0.6674, 0.1666, 0.4693], ["Ga", 0.8331, 0.4995, 0.4688], ["Ga", 0.9998, 0.8326, 0.4694], ["Ga", 0.9994, 0.333, 0.469], ["N", 0.0, 0.5, 0.4573], ["N", 0.1667, 0.8333, 0.4573], ["N", 0.0, 0.0, 0.4573], ["N", 0.1667, 0.3333, 0.4573], ["N", 0.3333, 0.6667, 0.4573], ["N", 0.3333, 0.1667, 0.4573], ["N", 0.5, 0.5, 0.4573], ["N", 0.6667, 0.8333, 0.4573], ["N", 0.5, 0.0, 0.4573], ["N", 0.6667, 0.3333, 0.4573], ["N", 0.8333, 0.6667, 0.4573], ["N", 0.8333, 0.1667, 0.4573], ["Ga", 0.0, 0.5, 0.4212], ["Ga", 0.1667, 0.8333, 0.4212], ["Ga", 0.0, 0.0, 0.4212], ["Ga", 0.1667, 0.3333, 0.4212], ["Ga", 0.3333, 0.6667, 0.4212], ["Ga", 0.3333, 0.1667, 0.4212], ["Ga", 0.5, 0.5, 0.4212], ["Ga", 0.6667, 0.8333, 0.4212], ["Ga", 0.5, 0.0, 0.4212], ["Ga", 0.6667, 0.3333, 0.4212], ["Ga", 0.8333, 0.6667, 0.4212], ["Ga", 0.8333, 0.1667, 0.4212], ["N", 0.1667, 0.6667, 0.4094], ["N", 0.3333, 1.0, 0.4094], ["N", 0.1667, 0.1667, 0.4094], ["N", 0.3333, 0.5, 0.4094], ["N", 0.5, 0.8333, 0.4094], ["N", 0.5, 0.3333, 0.4094], ["N", 0.6667, 0.6667, 0.4094], ["N", 0.8333, 1.0, 0.4094], ["N", 0.6667, 0.1667, 0.4094], ["N", 0.8333, 0.5, 0.4094], ["N", 0.0, 0.8333, 0.4094], ["N", 1.0, 0.3333, 0.4094], ["Ga", 0.1667, 0.6667, 0.3734], ["Ga", 0.3333, 1.0, 0.3734], ["Ga", 0.1667, 0.1667, 0.3734], ["Ga", 0.3333, 0.5, 0.3734], ["Ga", 0.5, 0.8333, 0.3734], ["Ga", 0.5, 0.3333, 0.3734], ["Ga", 0.6667, 0.6667, 0.3734], ["Ga", 0.8333, 1.0, 0.3734], ["Ga", 0.6667, 0.1667, 0.3734], ["Ga", 0.8333, 0.5, 0.3734], ["Ga", 0.0, 0.8333, 0.3734], ["Ga", 1.0, 0.3333, 0.3734], ["N", 0.0, 0.5, 0.3616], ["N", 0.1667, 0.8333, 0.3616], ["N", 0.0, 0.0, 0.3616], ["N", 0.1667, 0.3333, 0.3616], ["N", 0.3333, 0.6667, 0.3616], ["N", 0.3333, 0.1667, 0.3616], ["N", 0.5, 0.5, 0.3616], ["N", 0.6667, 0.8333, 0.3616], ["N", 0.5, 0.0, 0.3616], ["N", 0.6667, 0.3333, 0.3616], ["N", 0.8333, 0.6667, 0.3616], ["N", 0.8333, 0.1667, 0.3616], ["Ga", 0.0, 0.5, 0.3255], ["Ga", 0.1667, 0.8333, 0.3255], ["Ga", 0.0, 0.0, 0.3255], ["Ga", 0.1667, 0.3333, 0.3255], ["Ga", 0.3333, 0.6667, 0.3255], ["Ga", 0.3333, 0.1667, 0.3255], ["Ga", 0.5, 0.5, 0.3255], ["Ga", 0.6667, 0.8333, 0.3255], ["Ga", 0.5, 0.0, 0.3255], ["Ga", 0.6667, 0.3333, 0.3255], ["Ga", 0.8333, 0.6667, 0.3255], ["Ga", 0.8333, 0.1667, 0.3255], ["N", 0.1667, 0.6667, 0.3137], ["N", 0.3333, 1.0, 0.3137], ["N", 0.1667, 0.1667, 0.3137], ["N", 0.3333, 0.5, 0.3137], ["N", 0.5, 0.8333, 0.3137], ["N", 0.5, 0.3333, 0.3137], ["N", 0.6667, 0.6667, 0.3137], ["N", 0.8333, 1.0, 0.3137], ["N", 0.6667, 0.1667, 0.3137], ["N", 0.8333, 0.5, 0.3137], ["N", 0.0, 0.8333, 0.3137], ["N", 1.0, 0.3333, 0.3137], ["H", 0.3333, 1.0, 0.2949], ["H", 0.1667, 0.1667, 0.2949], ["H", 0.3333, 0.5, 0.2949], ["H", 0.5, 0.8333, 0.2949], ["H", 0.6667, 0.6667, 0.2949], ["H", 0.6667, 0.1667, 0.2949], ["H", 0.8333, 0.5, 0.2949], ["H", 0.0, 0.8333, 0.2949], ["H", 1.0, 0.3333, 0.2949], ["Ga", 0.9997, 0.5058, 0.9993], ["Ga", 0.1709, 0.8407, 0.9997], ["Ga", 0.9989, 0.0038, 0.0012], ["Ga", 0.165, 0.3376, 0.9987], ["Ga", 0.3344, 0.6675, 0.9996], ["Ga", 0.33, 0.1717, 0.9997], ["Ga", 0.5042, 0.5063, 0.9987], ["Ga", 0.6638, 0.8339, 0.002], ["Ga", 0.4991, 0.001, 0.0001], ["Ga", 0.6663, 0.3367, 0.0011], ["Ga", 0.834, 0.6776, 0.0005], ["Ga", 0.8287, 0.1647, 0.0014], ["N", 0.1674, 0.6708, 0.0111], ["N", 0.3359, 0.0078, 0.0115], ["N", 0.1662, 0.1739, 0.0124], ["N", 0.3335, 0.4996, 0.0109], ["N", 0.4957, 0.8339, 0.0125], ["N", 0.4983, 0.3372, 0.0111], ["N", 0.6649, 0.6686, 0.0131], ["N", 0.831, 0.9997, 0.0129], ["N", 0.6634, 0.1686, 0.0124], ["N", 0.8354, 0.508, 0.0111], ["N", 0.0055, 0.8395, 0.0119], ["N", 0.9976, 0.3363, 0.0105], ["Ga", 0.1671, 0.6675, 0.0474], ["Ga", 0.3339, 0.0014, 0.0476], ["Ga", 0.1671, 0.1682, 0.0479], ["Ga", 0.3337, 0.4996, 0.0472], ["Ga", 0.4991, 0.8332, 0.0481], ["Ga", 0.4993, 0.334, 0.0474], ["Ga", 0.666, 0.6663, 0.0483], ["Ga", 0.8332, 0.9996, 0.0484], ["Ga", 0.6657, 0.1665, 0.0481], ["Ga", 0.8341, 0.5015, 0.0476], ["Ga", 0.0012, 0.8343, 0.0478], ["Ga", 0.0004, 0.3339, 0.0474], ["N", 0.0, 0.5, 0.0596], ["N", 0.1667, 0.8333, 0.0596], ["N", 0.0, 0.0, 0.0596], ["N", 0.1667, 0.3333, 0.0596], ["N", 0.3333, 0.6667, 0.0596], ["N", 0.3333, 0.1667, 0.0596], ["N", 0.5, 0.5, 0.0596], ["N", 0.6667, 0.8333, 0.0596], ["N", 0.5, 0.0, 0.0596], ["N", 0.6667, 0.3333, 0.0596], ["N", 0.8333, 0.6667, 0.0596], ["N", 0.8333, 0.1667, 0.0596], ["Ga", 0.0, 0.5, 0.0957], ["Ga", 0.1667, 0.8333, 0.0957], ["Ga", 0.0, 0.0, 0.0957], ["Ga", 0.1667, 0.3333, 0.0957], ["Ga", 0.3333, 0.6667, 0.0957], ["Ga", 0.3333, 0.1667, 0.0957], ["Ga", 0.5, 0.5, 0.0957], ["Ga", 0.6667, 0.8333, 0.0957], ["Ga", 0.5, 0.0, 0.0957], ["Ga", 0.6667, 0.3333, 0.0957], ["Ga", 0.8333, 0.6667, 0.0957], ["Ga", 0.8333, 0.1667, 0.0957], ["N", 0.1667, 0.6667, 0.1075], ["N", 0.3333, 1.0, 0.1075], ["N", 0.1667, 0.1667, 0.1075], ["N", 0.3333, 0.5, 0.1075], ["N", 0.5, 0.8333, 0.1075], ["N", 0.5, 0.3333, 0.1075], ["N", 0.6667, 0.6667, 0.1075], ["N", 0.8333, 1.0, 0.1075], ["N", 0.6667, 0.1667, 0.1075], ["N", 0.8333, 0.5, 0.1075], ["N", 0.0, 0.8333, 0.1075], ["N", 1.0, 0.3333, 0.1075], ["Ga", 0.1667, 0.6667, 0.1435], ["Ga", 0.3333, 1.0, 0.1435], ["Ga", 0.1667, 0.1667, 0.1435], ["Ga", 0.3333, 0.5, 0.1435], ["Ga", 0.5, 0.8333, 0.1435], ["Ga", 0.5, 0.3333, 0.1435], ["Ga", 0.6667, 0.6667, 0.1435], ["Ga", 0.8333, 1.0, 0.1435], ["Ga", 0.6667, 0.1667, 0.1435], ["Ga", 0.8333, 0.5, 0.1435], ["Ga", 0.0, 0.8333, 0.1435], ["Ga", 1.0, 0.3333, 0.1435], ["N", 0.0, 0.5, 0.1553], ["N", 0.1667, 0.8333, 0.1553], ["N", 0.0, 0.0, 0.1553], ["N", 0.1667, 0.3333, 0.1553], ["N", 0.3333, 0.6667, 0.1553], ["N", 0.3333, 0.1667, 0.1553], ["N", 0.5, 0.5, 0.1553], ["N", 0.6667, 0.8333, 0.1553], ["N", 0.5, 0.0, 0.1553], ["N", 0.6667, 0.3333, 0.1553], ["N", 0.8333, 0.6667, 0.1553], ["N", 0.8333, 0.1667, 0.1553], ["Ga", 0.0, 0.5, 0.1914], ["Ga", 0.1667, 0.8333, 0.1914], ["Ga", 0.0, 0.0, 0.1914], ["Ga", 0.1667, 0.3333, 0.1914], ["Ga", 0.3333, 0.6667, 0.1914], ["Ga", 0.3333, 0.1667, 0.1914], ["Ga", 0.5, 0.5, 0.1914], ["Ga", 0.6667, 0.8333, 0.1914], ["Ga", 0.5, 0.0, 0.1914], ["Ga", 0.6667, 0.3333, 0.1914], ["Ga", 0.8333, 0.6667, 0.1914], ["Ga", 0.8333, 0.1667, 0.1914], ["N", 0.1667, 0.6667, 0.2032], ["N", 0.3333, 1.0, 0.2032], ["N", 0.1667, 0.1667, 0.2032], ["N", 0.3333, 0.5, 0.2032], ["N", 0.5, 0.8333, 0.2032], ["N", 0.5, 0.3333, 0.2032], ["N", 0.6667, 0.6667, 0.2032], ["N", 0.8333, 1.0, 0.2032], ["N", 0.6667, 0.1667, 0.2032], ["N", 0.8333, 0.5, 0.2032], ["N", 0.0, 0.8333, 0.2032], ["N", 1.0, 0.3333, 0.2032], ["H", 0.3333, 1.0, 0.222], ["H", 0.1667, 0.1667, 0.222], ["H", 0.3333, 0.5, 0.222], ["H", 0.5, 0.8333, 0.222], ["H", 0.6667, 0.6667, 0.222], ["H", 0.6667, 0.1667, 0.222], ["H", 0.8333, 0.5, 0.222], ["H", 0.0, 0.8333, 0.222], ["H", 1.0, 0.3333, 0.222], ["O", 0.8266, 0.3353, 0.8749], ["Nb", 0.7488, 0.4341, 0.8571], ["O", 0.7064, 0.9299, 0.5912], ["O", 0.673, 0.3472, 0.9678], ["O", 0.7664, 0.3211, 0.9196], ["O", 0.6527, 0.717, 0.8655], ["O", 0.8651, 0.4445, 0.828], ["O", 0.1558, 0.8707, 0.5523], ["O", 0.6357, 0.8279, 0.9681], ["O", 0.0034, 0.1169, 0.7888], ["O", 0.4163, 0.36, 0.8779], ["Nb", 0.3338, 0.9066, 0.9407], ["O", 0.5407, 0.9972, 0.9221], ["Nb", 0.3892, 0.9349, 0.618], ["O", 0.0966, 0.4521, 0.9137], ["O", 0.6748, 0.4963, 0.8813], ["Nb", 0.3759, 0.274, 0.8418], ["O", 0.0187, 0.0441, 0.9234], ["O", 0.8628, 0.6452, 0.8502], ["O", 0.5237, 0.986, 0.5506], ["O", 0.9471, 0.2034, 0.8303], ["O", 0.2672, 0.1599, 0.8151], ["Nb", 0.5838, 0.7805, 0.8044], ["O", 0.9008, 0.9015, 0.8787], ["O", 0.8128, 0.3192, 0.5886], ["O", 0.541, 0.6911, 0.7772], ["O", 0.4308, 0.8264, 0.5976], ["Nb", 0.6086, 0.0671, 0.667], ["O", 0.1052, 0.4831, 0.5946], ["O", 0.7655, 0.5957, 0.93], ["Ga", 0.7502, 0.2515, 0.62], ["O", 0.2977, 0.1794, 0.9659], ["O", 0.4195, 0.7023, 0.8251], ["O", 0.2031, 0.2982, 0.8419], ["O", 0.8069, 0.1188, 0.9226], ["O", 0.8622, 0.1556, 0.5509], ["O", 0.1787, 0.726, 0.6277], ["O", 0.7314, 0.8684, 0.9267], ["O", 0.5471, 0.5458, 0.9653], ["O", 0.5435, 0.1119, 0.6137], ["Nb", 0.6777, 0.1474, 0.8975], ["O", 0.4108, 0.6946, 0.5505], ["O", 0.6884, 0.9781, 0.7955], ["O", 0.6162, 0.4207, 0.5902], ["O", 0.8052, 0.6122, 0.5498], ["Ga", 0.0233, 0.3778, 0.8831], ["O", 0.891, 0.427, 0.6345], ["O", 0.9344, 0.4476, 0.5502], ["O", 0.4424, 0.4719, 0.8331], ["O", 0.171, 0.4852, 0.8101], ["Nb", 0.0764, 0.1324, 0.8198], ["Nb", 0.7849, 0.4749, 0.5718], ["O", 0.7204, 0.0376, 0.8792], ["Nb", 0.4549, 0.3141, 0.5689], ["Nb", 0.0317, 0.5679, 0.6155], ["O", 0.5365, 0.6049, 0.9162], ["Nb", 0.9992, 0.3361, 0.571], ["O", 0.2522, 0.2385, 0.9166], ["O", 0.2911, 0.2141, 0.5871], ["O", 0.9268, 0.6113, 0.5938], ["O", 0.7788, 0.1228, 0.9691], ["Nb", 0.2984, 0.5194, 0.8393], ["O", 0.1561, 0.3463, 0.9617], ["O", 0.4488, 0.4453, 0.5497], ["Nb", 0.6851, 0.6951, 0.9465], ["O", 0.3399, 0.1421, 0.5484], ["O", 0.7493, 0.1316, 0.643], ["O", 0.6697, 0.0186, 0.6968], ["O", 0.1401, 0.3635, 0.5497], ["O", 0.5847, 0.2056, 0.6729], ["O", 0.434, 0.9239, 0.6515], ["O", 0.2094, 0.8717, 0.966], ["O", 0.0109, 0.0535, 0.969], ["O", 0.5279, 0.162, 0.8861], ["Nb", 0.3605, 0.1839, 0.8981], ["O", 0.7291, 0.7632, 0.8188], ["O", 0.7054, 0.8636, 0.5492], ["O", 0.3643, 0.5715, 0.8724], ["O", 0.9871, 0.9564, 0.8329], ["O", 0.3153, 0.6303, 0.9663], ["Nb", 0.6814, 0.402, 0.9356], ["O", 0.2975, 0.0127, 0.9184], ["Nb", 0.8781, 0.0122, 0.5748], ["Nb", 0.1532, 0.1795, 0.9483], ["O", 0.9948, 0.95, 0.5906], ["O", 0.5763, 0.3225, 0.8411], ["O", 0.1032, 0.4662, 0.8541], ["O", 0.289, 0.1203, 0.8656], ["O", 0.6277, 0.3227, 0.5498], ["Nb", 0.8302, 0.7908, 0.8494], ["O", 0.872, 0.0589, 0.7444], ["O", 0.2443, 0.7251, 0.9284], ["O", 0.0256, 0.0301, 0.549], ["O", 0.9696, 0.1836, 0.5921], ["O", 0.2554, 0.9635, 0.6], ["Nb", 0.5248, 0.561, 0.8842], ["O", 0.5077, 0.3085, 0.9224], ["O", 0.905, 0.302, 0.7871], ["O", 0.0015, 0.2027, 0.8851], ["O", 0.4907, 0.9711, 0.9658], ["Ga", 0.7369, 0.0647, 0.7265], ["Nb", 0.984, 0.3782, 0.8194], ["Nb", 0.6727, 0.9875, 0.9467], ["O", 0.8277, 0.7425, 0.9695], ["Nb", 0.8255, 0.1176, 0.775], ["O", 0.0184, 0.5159, 0.9643], ["Nb", 0.1706, 0.0097, 0.5739], ["Nb", 0.5397, 0.8526, 0.5675], ["O", 0.6947, 0.1322, 0.7534], ["Nb", 0.1624, 0.5381, 0.9446], ["Nb", 0.8933, 0.0329, 0.9002]]}, "structure_after_r2scan": {"lattice_angstrom": [[9.567, 5.524, 0.0], [-9.567, 5.524, 0.0], [0.0, 0.0, 54.277]], "sites_fractional": [["Ga", 0.9941, 0.4957, 0.5171], ["Ga", 0.1661, 0.8373, 0.5192], ["Ga", 0.0039, 0.0042, 0.5159], ["Ga", 0.1662, 0.3365, 0.5168], ["Ga", 0.3414, 0.6695, 0.5182], ["Ga", 0.3351, 0.1642, 0.515], ["Ga", 0.4963, 0.4967, 0.5164], ["Ga", 0.6733, 0.8365, 0.5158], ["Ga", 0.5029, 0.0005, 0.5165], ["Ga", 0.6637, 0.3317, 0.5163], ["Ga", 0.8312, 0.6631, 0.5167], ["Ga", 0.8366, 0.1653, 0.5174], ["N", 0.1679, 0.6675, 0.5083], ["N", 0.3341, 0.9956, 0.5049], ["N", 0.1713, 0.172, 0.5047], ["N", 0.3331, 0.5021, 0.5051], ["N", 0.5042, 0.8351, 0.5046], ["N", 0.4994, 0.333, 0.5041], ["N", 0.6644, 0.6643, 0.5056], ["N", 0.8377, 0.0023, 0.5041], ["N", 0.6697, 0.1672, 0.5057], ["N", 0.8311, 0.4978, 0.5044], ["N", 0.9987, 0.8321, 0.5057], ["N", 0.9988, 0.3333, 0.5046], ["Ga", 0.1671, 0.6671, 0.4704], ["Ga", 0.3333, 0.9987, 0.4691], ["Ga", 0.1673, 0.168, 0.4689], ["Ga", 0.3331, 0.5004, 0.4692], ["Ga", 0.5004, 0.8335, 0.469], ["Ga", 0.5002, 0.3336, 0.4686], ["Ga", 0.6663, 0.6662, 0.4693], ["Ga", 0.834, 0.0008, 0.4687], ["Ga", 0.6675, 0.1668, 0.4694], ["Ga", 0.833, 0.4995, 0.4689], ["Ga", 0.9999, 0.833, 0.4695], ["Ga", 0.9995, 0.3331, 0.4691], ["N", 0.0, 0.5, 0.4573], ["N", 0.1667, 0.8333, 0.4573], ["N", 0.0, 0.0, 0.4573], ["N", 0.1667, 0.3333, 0.4573], ["N", 0.3333, 0.6667, 0.4573], ["N", 0.3333, 0.1667, 0.4573], ["N", 0.5, 0.5, 0.4573], ["N", 0.6667, 0.8333, 0.4573], ["N", 0.5, 0.0, 0.4573], ["N", 0.6667, 0.3333, 0.4573], ["N", 0.8333, 0.6667, 0.4573], ["N", 0.8333, 0.1667, 0.4573], ["Ga", 0.0, 0.5, 0.4212], ["Ga", 0.1667, 0.8333, 0.4212], ["Ga", 0.0, 0.0, 0.4212], ["Ga", 0.1667, 0.3333, 0.4212], ["Ga", 0.3333, 0.6667, 0.4212], ["Ga", 0.3333, 0.1667, 0.4212], ["Ga", 0.5, 0.5, 0.4212], ["Ga", 0.6667, 0.8333, 0.4212], ["Ga", 0.5, 0.0, 0.4212], ["Ga", 0.6667, 0.3333, 0.4212], ["Ga", 0.8333, 0.6667, 0.4212], ["Ga", 0.8333, 0.1667, 0.4212], ["N", 0.1667, 0.6667, 0.4094], ["N", 0.3333, 1.0, 0.4094], ["N", 0.1667, 0.1667, 0.4094], ["N", 0.3333, 0.5, 0.4094], ["N", 0.5, 0.8333, 0.4094], ["N", 0.5, 0.3333, 0.4094], ["N", 0.6667, 0.6667, 0.4094], ["N", 0.8333, 1.0, 0.4094], ["N", 0.6667, 0.1667, 0.4094], ["N", 0.8333, 0.5, 0.4094], ["N", 0.0, 0.8333, 0.4094], ["N", 1.0, 0.3333, 0.4094], ["Ga", 0.1667, 0.6667, 0.3734], ["Ga", 0.3333, 1.0, 0.3734], ["Ga", 0.1667, 0.1667, 0.3734], ["Ga", 0.3333, 0.5, 0.3734], ["Ga", 0.5, 0.8333, 0.3734], ["Ga", 0.5, 0.3333, 0.3734], ["Ga", 0.6667, 0.6667, 0.3734], ["Ga", 0.8333, 1.0, 0.3734], ["Ga", 0.6667, 0.1667, 0.3734], ["Ga", 0.8333, 0.5, 0.3734], ["Ga", 0.0, 0.8333, 0.3734], ["Ga", 1.0, 0.3333, 0.3734], ["N", 0.0, 0.5, 0.3616], ["N", 0.1667, 0.8333, 0.3616], ["N", 0.0, 0.0, 0.3616], ["N", 0.1667, 0.3333, 0.3616], ["N", 0.3333, 0.6667, 0.3616], ["N", 0.3333, 0.1667, 0.3616], ["N", 0.5, 0.5, 0.3616], ["N", 0.6667, 0.8333, 0.3616], ["N", 0.5, 0.0, 0.3616], ["N", 0.6667, 0.3333, 0.3616], ["N", 0.8333, 0.6667, 0.3616], ["N", 0.8333, 0.1667, 0.3616], ["Ga", 0.0, 0.5, 0.3255], ["Ga", 0.1667, 0.8333, 0.3255], ["Ga", 0.0, 0.0, 0.3255], ["Ga", 0.1667, 0.3333, 0.3255], ["Ga", 0.3333, 0.6667, 0.3255], ["Ga", 0.3333, 0.1667, 0.3255], ["Ga", 0.5, 0.5, 0.3255], ["Ga", 0.6667, 0.8333, 0.3255], ["Ga", 0.5, 0.0, 0.3255], ["Ga", 0.6667, 0.3333, 0.3255], ["Ga", 0.8333, 0.6667, 0.3255], ["Ga", 0.8333, 0.1667, 0.3255], ["N", 0.1667, 0.6667, 0.3137], ["N", 0.3333, 1.0, 0.3137], ["N", 0.1667, 0.1667, 0.3137], ["N", 0.3333, 0.5, 0.3137], ["N", 0.5, 0.8333, 0.3137], ["N", 0.5, 0.3333, 0.3137], ["N", 0.6667, 0.6667, 0.3137], ["N", 0.8333, 1.0, 0.3137], ["N", 0.6667, 0.1667, 0.3137], ["N", 0.8333, 0.5, 0.3137], ["N", 0.0, 0.8333, 0.3137], ["N", 1.0, 0.3333, 0.3137], ["H", 0.3333, 1.0, 0.2949], ["H", 0.1667, 0.1667, 0.2949], ["H", 0.3333, 0.5, 0.2949], ["H", 0.5, 0.8333, 0.2949], ["H", 0.6667, 0.6667, 0.2949], ["H", 0.6667, 0.1667, 0.2949], ["H", 0.8333, 0.5, 0.2949], ["H", 0.0, 0.8333, 0.2949], ["H", 1.0, 0.3333, 0.2949], ["Ga", 0.9995, 0.5012, 0.9991], ["Ga", 0.1707, 0.8361, 0.9994], ["Ga", 0.9982, 0.0009, 0.0014], ["Ga", 0.1657, 0.3335, 0.9985], ["Ga", 0.3332, 0.6634, 0.9997], ["Ga", 0.3298, 0.1673, 0.9998], ["Ga", 0.5039, 0.5027, 0.999], ["Ga", 0.6634, 0.8296, 0.0021], ["Ga", 0.4988, 0.9963, 0.9998], ["Ga", 0.6654, 0.3326, 0.001], ["Ga", 0.8342, 0.6735, 0.0005], ["Ga", 0.8278, 0.1608, 0.0012], ["N", 0.1662, 0.6665, 0.0112], ["N", 0.3355, 0.0035, 0.0114], ["N", 0.1664, 0.1706, 0.0123], ["N", 0.3334, 0.4963, 0.0111], ["N", 0.4956, 0.8299, 0.0126], ["N", 0.4978, 0.3335, 0.0112], ["N", 0.6658, 0.6653, 0.0132], ["N", 0.8303, 0.9964, 0.0131], ["N", 0.6628, 0.1648, 0.0124], ["N", 0.8349, 0.5037, 0.0109], ["N", 0.0055, 0.8367, 0.0117], ["N", 0.9977, 0.3321, 0.0105], ["Ga", 0.1669, 0.667, 0.0474], ["Ga", 0.3339, 0.0009, 0.0475], ["Ga", 0.1671, 0.168, 0.0478], ["Ga", 0.3336, 0.4991, 0.0473], ["Ga", 0.499, 0.8328, 0.0481], ["Ga", 0.4991, 0.3336, 0.0474], ["Ga", 0.6662, 0.6661, 0.0483], ["Ga", 0.833, 0.9994, 0.0484], ["Ga", 0.6655, 0.166, 0.048], ["Ga", 0.8341, 0.501, 0.0474], ["Ga", 0.0012, 0.8339, 0.0477], ["Ga", 0.0004, 0.3334, 0.0473], ["N", 0.0, 0.5, 0.0596], ["N", 0.1667, 0.8333, 0.0596], ["N", 0.0, 0.0, 0.0596], ["N", 0.1667, 0.3333, 0.0596], ["N", 0.3333, 0.6667, 0.0596], ["N", 0.3333, 0.1667, 0.0596], ["N", 0.5, 0.5, 0.0596], ["N", 0.6667, 0.8333, 0.0596], ["N", 0.5, 0.0, 0.0596], ["N", 0.6667, 0.3333, 0.0596], ["N", 0.8333, 0.6667, 0.0596], ["N", 0.8333, 0.1667, 0.0596], ["Ga", 0.0, 0.5, 0.0957], ["Ga", 0.1667, 0.8333, 0.0957], ["Ga", 0.0, 0.0, 0.0957], ["Ga", 0.1667, 0.3333, 0.0957], ["Ga", 0.3333, 0.6667, 0.0957], ["Ga", 0.3333, 0.1667, 0.0957], ["Ga", 0.5, 0.5, 0.0957], ["Ga", 0.6667, 0.8333, 0.0957], ["Ga", 0.5, 0.0, 0.0957], ["Ga", 0.6667, 0.3333, 0.0957], ["Ga", 0.8333, 0.6667, 0.0957], ["Ga", 0.8333, 0.1667, 0.0957], ["N", 0.1667, 0.6667, 0.1075], ["N", 0.3333, 1.0, 0.1075], ["N", 0.1667, 0.1667, 0.1075], ["N", 0.3333, 0.5, 0.1075], ["N", 0.5, 0.8333, 0.1075], ["N", 0.5, 0.3333, 0.1075], ["N", 0.6667, 0.6667, 0.1075], ["N", 0.8333, 1.0, 0.1075], ["N", 0.6667, 0.1667, 0.1075], ["N", 0.8333, 0.5, 0.1075], ["N", 0.0, 0.8333, 0.1075], ["N", 1.0, 0.3333, 0.1075], ["Ga", 0.1667, 0.6667, 0.1435], ["Ga", 0.3333, 1.0, 0.1435], ["Ga", 0.1667, 0.1667, 0.1435], ["Ga", 0.3333, 0.5, 0.1435], ["Ga", 0.5, 0.8333, 0.1435], ["Ga", 0.5, 0.3333, 0.1435], ["Ga", 0.6667, 0.6667, 0.1435], ["Ga", 0.8333, 1.0, 0.1435], ["Ga", 0.6667, 0.1667, 0.1435], ["Ga", 0.8333, 0.5, 0.1435], ["Ga", 0.0, 0.8333, 0.1435], ["Ga", 1.0, 0.3333, 0.1435], ["N", 0.0, 0.5, 0.1553], ["N", 0.1667, 0.8333, 0.1553], ["N", 0.0, 0.0, 0.1553], ["N", 0.1667, 0.3333, 0.1553], ["N", 0.3333, 0.6667, 0.1553], ["N", 0.3333, 0.1667, 0.1553], ["N", 0.5, 0.5, 0.1553], ["N", 0.6667, 0.8333, 0.1553], ["N", 0.5, 0.0, 0.1553], ["N", 0.6667, 0.3333, 0.1553], ["N", 0.8333, 0.6667, 0.1553], ["N", 0.8333, 0.1667, 0.1553], ["Ga", 0.0, 0.5, 0.1914], ["Ga", 0.1667, 0.8333, 0.1914], ["Ga", 0.0, 0.0, 0.1914], ["Ga", 0.1667, 0.3333, 0.1914], ["Ga", 0.3333, 0.6667, 0.1914], ["Ga", 0.3333, 0.1667, 0.1914], ["Ga", 0.5, 0.5, 0.1914], ["Ga", 0.6667, 0.8333, 0.1914], ["Ga", 0.5, 0.0, 0.1914], ["Ga", 0.6667, 0.3333, 0.1914], ["Ga", 0.8333, 0.6667, 0.1914], ["Ga", 0.8333, 0.1667, 0.1914], ["N", 0.1667, 0.6667, 0.2032], ["N", 0.3333, 1.0, 0.2032], ["N", 0.1667, 0.1667, 0.2032], ["N", 0.3333, 0.5, 0.2032], ["N", 0.5, 0.8333, 0.2032], ["N", 0.5, 0.3333, 0.2032], ["N", 0.6667, 0.6667, 0.2032], ["N", 0.8333, 1.0, 0.2032], ["N", 0.6667, 0.1667, 0.2032], ["N", 0.8333, 0.5, 0.2032], ["N", 0.0, 0.8333, 0.2032], ["N", 1.0, 0.3333, 0.2032], ["H", 0.3333, 1.0, 0.222], ["H", 0.1667, 0.1667, 0.222], ["H", 0.3333, 0.5, 0.222], ["H", 0.5, 0.8333, 0.222], ["H", 0.6667, 0.6667, 0.222], ["H", 0.6667, 0.1667, 0.222], ["H", 0.8333, 0.5, 0.222], ["H", 0.0, 0.8333, 0.222], ["H", 1.0, 0.3333, 0.222], ["O", 0.8249, 0.3025, 0.8759], ["Nb", 0.7453, 0.4, 0.8579], ["O", 0.7093, 0.9374, 0.5912], ["O", 0.6652, 0.3298, 0.9677], ["O", 0.7588, 0.2933, 0.9203], ["O", 0.6508, 0.683, 0.8657], ["O", 0.8615, 0.407, 0.8291], ["O", 0.1583, 0.8765, 0.5524], ["O", 0.637, 0.8135, 0.9684], ["O", 0.9991, 0.0806, 0.7891], ["O", 0.4123, 0.3269, 0.8775], ["Nb", 0.3313, 0.8798, 0.9406], ["O", 0.5372, 0.9698, 0.9226], ["Nb", 0.3973, 0.952, 0.6179], ["O", 0.0906, 0.4251, 0.9145], ["O", 0.6703, 0.4608, 0.8823], ["Nb", 0.3736, 0.2383, 0.8417], ["O", 0.0134, 0.0158, 0.9245], ["O", 0.8591, 0.6095, 0.8513], ["O", 0.5264, 0.9913, 0.5506], ["O", 0.9442, 0.1658, 0.8309], ["O", 0.2659, 0.1282, 0.8147], ["Nb", 0.5858, 0.7492, 0.8046], ["O", 0.8966, 0.8693, 0.8795], ["O", 0.8178, 0.3274, 0.5887], ["O", 0.5468, 0.6602, 0.7774], ["O", 0.4387, 0.841, 0.598], ["Nb", 0.6158, 0.0749, 0.6678], ["O", 0.1089, 0.4897, 0.5945], ["O", 0.7619, 0.5728, 0.9302], ["Ga", 0.7548, 0.2613, 0.6203], ["O", 0.2919, 0.1637, 0.966], ["O", 0.4185, 0.666, 0.8246], ["O", 0.2018, 0.2625, 0.8424], ["O", 0.806, 0.0962, 0.9229], ["O", 0.8633, 0.1608, 0.5512], ["O", 0.1791, 0.7317, 0.628], ["O", 0.7263, 0.8461, 0.9267], ["O", 0.5433, 0.5336, 0.9657], ["O", 0.5497, 0.1282, 0.613], ["Nb", 0.6764, 0.1194, 0.8975], ["O", 0.4096, 0.7003, 0.5507], ["O", 0.6892, 0.9464, 0.7958], ["O", 0.6223, 0.4292, 0.5903], ["O", 0.8087, 0.6176, 0.5497], ["Ga", 0.0227, 0.3473, 0.8838], ["O", 0.8933, 0.4348, 0.6348], ["O", 0.9386, 0.4538, 0.5502], ["O", 0.442, 0.4388, 0.8333], ["O", 0.1683, 0.4451, 0.8103], ["Nb", 0.0746, 0.0975, 0.8199], ["Nb", 0.7903, 0.4821, 0.5718], ["O", 0.7152, 0.0032, 0.8801], ["Nb", 0.4609, 0.3201, 0.5692], ["Nb", 0.0354, 0.5752, 0.6157], ["O", 0.5345, 0.5775, 0.916], ["Nb", 0.0041, 0.3434, 0.5713], ["O", 0.2445, 0.209, 0.9162], ["O", 0.2948, 0.2209, 0.5868], ["O", 0.9305, 0.6187, 0.5936], ["O", 0.775, 0.1105, 0.9693], ["Nb", 0.298, 0.4847, 0.8389], ["O", 0.1586, 0.3357, 0.9619], ["O", 0.4555, 0.4512, 0.5499], ["Nb", 0.6836, 0.6752, 0.9461], ["O", 0.3437, 0.1469, 0.5487], ["O", 0.7512, 0.1378, 0.6429], ["O", 0.676, 0.0166, 0.6965], ["O", 0.143, 0.3675, 0.5496], ["O", 0.5982, 0.2158, 0.6749], ["O", 0.4387, 0.9422, 0.6514], ["O", 0.2085, 0.8526, 0.9659], ["O", 0.005, 0.044, 0.9691], ["O", 0.5262, 0.1346, 0.8868], ["Nb", 0.3565, 0.1545, 0.8982], ["O", 0.7306, 0.7325, 0.8196], ["O", 0.7051, 0.866, 0.5494], ["O", 0.3594, 0.5358, 0.8724], ["O", 0.9891, 0.9234, 0.8337], ["O", 0.3099, 0.6227, 0.9666], ["Nb", 0.6749, 0.378, 0.9351], ["O", 0.2953, 0.9866, 0.9186], ["Nb", 0.8801, 0.0186, 0.5749], ["Nb", 0.1494, 0.1629, 0.9481], ["O", 0.9978, 0.958, 0.5907], ["O", 0.574, 0.2895, 0.8416], ["O", 0.0997, 0.4302, 0.8543], ["O", 0.2884, 0.0863, 0.8654], ["O", 0.6307, 0.3268, 0.55], ["Nb", 0.8304, 0.758, 0.85], ["O", 0.8748, 0.0361, 0.744], ["O", 0.2397, 0.7009, 0.9276], ["O", 0.0278, 0.0365, 0.549], ["O", 0.9746, 0.1911, 0.5922], ["O", 0.2585, 0.9724, 0.6001], ["Nb", 0.5209, 0.5288, 0.8842], ["O", 0.499, 0.2825, 0.9224], ["O", 0.9017, 0.2681, 0.7884], ["O", 0.997, 0.1714, 0.8863], ["O", 0.4895, 0.9557, 0.966], ["Ga", 0.7422, 0.0467, 0.7264], ["Nb", 0.9821, 0.3421, 0.8209], ["Nb", 0.6717, 0.9713, 0.9473], ["O", 0.8281, 0.7255, 0.9687], ["Nb", 0.8249, 0.0873, 0.7753], ["O", 0.0147, 0.4997, 0.9643], ["Nb", 0.1732, 0.0168, 0.5737], ["Nb", 0.5409, 0.8576, 0.5677], ["O", 0.6936, 0.1026, 0.7542], ["Nb", 0.1581, 0.5163, 0.945], ["Nb", 0.8874, 0.9998, 0.901]]}, "definitions": "The barrier for holes is the channel's valence edge less the insulator's, and that for electrons is the insulator's conduction edge less the channel's. By our own rule, the glass's valence edge passes over one filled level for every 20 anions, which in oxides usually puts it 0.2 to 0.7 eV under the highest, and with nitrogen can put it further. Its conduction edge passes over up to as many empty levels that are spread over fewer than ten atoms.", "run_times": ["r²SCAN and HSE06 on the channel's crystal (4 atoms): 11 s on 16 vCPUs (Intel Xeon).", "melt, quench and vibrations of the glass with PET-MAD, 6 runs (102 atoms): 2,081 to 2,597 s each on 4 vCPUs (AMD EPYC).", "r²SCAN relaxation of the glass in the DFT code, 6 runs (102 atoms): 242 to 1,016 s each on 16 vCPUs (AMD EPYC, Intel Xeon).", "levels of the glass in the DFT code, once with HSE06 and twice with dielectric-dependent PBE0, 6 runs (102 atoms): 358 to 429 s each on 16 vCPUs (AMD EPYC).", "melt and quench of the insulator on the channel with PET-MAD, 10 runs (279 atoms): 585 to 1,452 s each on 16 vCPUs (AMD EPYC, Intel Xeon).", "r²SCAN relaxation of the stack in the DFT code, 10 runs (369 atoms): 603 to 1,442 s each on 16 vCPUs (Intel Xeon)."]}